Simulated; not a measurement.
{"formula": "(C4H4N2)(C6H2O4Cl2)", "space_group": "P-1", "property": "spin–orbit splittings at the band edges", "method": {"name": "r²SCAN with spin–orbit coupling", "program": "dft", "known_error": "In our tests on 11 semiconductors with no atom heavier than tellurium, r²SCAN's split-off energies were typically 5% under the measured ones (in Carrier and Wei, arXiv:cond-mat/0403409), while its gaps are usually too narrow, and its spin splittings have had only one test against measurement (Sakano et al., arXiv:1205.3005)."}, "notes": ["The bands, and so the gap, were made self-consistent with spin–orbit coupling, with no atom moved.", "The crystal has an inversion, which with time reversal keeps every level twofold, so no band's spins are split.", "Coordinates of k are in the reciprocal axes of the conventional cell."], "caution": "The crystal's structure or ground state is in some doubt; see the notes after the results.", "structure": {"cell": {"a": 4.673, "b": 5.829, "c": 10.427, "alpha": 82.28, "beta": 80.93, "gamma": 75.96}, "sites": [["C", "2i", 0.0114, 0.0587, 0.361], ["C", "2i", 0.1374, 0.1226, 0.5753], ["C", "2i", 0.1567, 0.1804, 0.4436], ["C", "2i", 0.3408, 0.6715, 0.0724], ["C", "2i", 0.4371, 0.7205, 0.9408], ["H", "2i", 0.2106, 0.8107, 0.1309], ["H", "2i", 0.3053, 0.3662, 0.2847], ["H", "2i", 0.3849, 0.8988, 0.8918], ["O", "2i", 0.0292, 0.1213, 0.2435], ["O", "2i", 0.3014, 0.337, 0.3845], ["N", "2i", 0.4046, 0.4507, 0.1311], ["Cl", "2i", 0.2996, 0.2622, 0.6701]], "relaxed_in": "r²SCAN+rVV10", "starting_structure": "a measured one from the Crystallography Open Database"}, "values": {"r²SCAN_gap_without_the_coupling_eV": 1.51, "r²SCAN_gap_with_the_coupling_eV": 1.51, "valence_top_at": "near k = (0.37, −0.08, 0.46)", "conduction_bottom_at": "zone-boundary point k = (0, 0, 0.5)", "valence_spin_splitting_meV": 0, "valence_spin_splitting_coefficient_α_eV_Å": 0, "conduction_spin_splitting_meV": 0, "conduction_spin_splitting_coefficient_α_eV_Å": 0}, "ground_state": {"method": "r²SCAN+rVV10", "program": "dft", "energy_above_hull_meV_per_atom": 336, "magnetic_order": "none"}, "notes_on_the_results": {"notes": ["Without the coupling, neither edge is a threefold level that lies clear of the other bands, so no split-off energy is given.", "The remaining notes are on the crystal's structure and ground state.", "Its volume ends 5% smaller than in the measured structure from which it began. The calculation leaves out thermal and zero-point expansion.", "In our tests on crystals of molecules, so narrow a gap in r²SCAN+rVV10 was typically 25 to 40% narrower than HSE06's, which may itself be too narrow."]}, "run_times": {"this_property": ["r²SCAN single point (24 atoms, 40 k-points): 12 s on 4 vCPUs (Intel Xeon).", "r²SCAN single point (24 atoms, 144 k-points): 14 s on 16 vCPUs (Intel Xeon).", "r²SCAN single point with band energies, 2 runs (24 atoms, 40 k-points): 6 s (bands at 156 k-points) and 9 s (bands at 38 k-points) on 16 vCPUs.", "r²SCAN+SOC single point with band energies (24 atoms, 40 k-points, with a search for the band edges over many further k-points): 18 s on 16 vCPUs (Intel Xeon).", "Together these used 13 vCPU-minutes."]}}